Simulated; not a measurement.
{"material": "TiGa₃ on β-Ga₂O₃(001)", "family": "contacts to zinc oxide and gallium oxide", "design": {"semiconductor": "beta-Ga2O3", "face": "(001)", "contact": "TiGa3"}, "name": "TiGa₃ on β-Ga₂O₃(001)", "semiconductor": "beta-Ga2O3", "semiconductor_face": "(001)", "contact": "TiGa3", "contact_structure": "relaxed from COD 1533859", "contact_space_group": "I4/mmm", "spin": "none, so any magnetic order is left out", "terminating_element": null, "segregated_element": null, "method": "Periodic cells of alternating semiconductor and contact, each with two interfaces and its own orientation of the contact, which takes the strain. The learned potential PET-MAD chose each cell's endings and arrangement. The DFT code then relaxed all but the semiconductor's middle in r²SCAN (PAW, 480 eV). A barrier joins r²SCAN's Fermi level to the bulk's HSE06 band edges through the electrostatic potential in that middle. It and the interface energy are means of the cell's two interfaces. The interface energy is against the bulk semiconductor and the strained contact, whose strain energy is the learned potential's, at the chemical potentials given, which are in the middle of any range that is left free, and against the pure element for any added atoms. That with no reservoir has each cell at the potentials that favour it least, of those that the two crystals allow. A relaxation has settled once its forces are under 0.12 eV/Å and the next step promises under 0.03 eV, or once they are under 0.35 eV/Å and two steps have gained under 0.03 eV.", "check_against_measurements": {"summary": "This method failed its comparison with measurements on such contacts. Against published electron barriers of 28 contacts on ZnO and β-Ga₂O₃, it was 0.57 eV off (root mean square), and 0.28 eV too low on average. The difference between two contacts was 0.75 eV off, which is worse than the 0.25 eV of predicting none, as it makes barriers vary with the metal far more than measured ones do. Compounds and interface energies are unchecked. That comparison came before the search was made to favour stoichiometric faces, and a rerun of most of its cases was still worse than predicting none. The calculated gaps of ZnO and β-Ga₂O₃ are only 2.50 and 4.19 eV, against a measured 3.35 (as quoted in Allen's thesis, University of Canterbury, 2008) and 4.88 (as quoted by Mock et al., Physical Review B 96, 245205, 2017), so hole barriers are probably too low. So these values are this method's, and aren't known to be a real contact's.", "properties": {}}, "notes": ["every interface is clean and at 0 K; the search lets the outer 3 to 4 Å of each crystal mix, which for a reactive metal can take up most or all of the contact, as that may be only 11 Å thick", "the search is short and can miss the lowest arrangement, and the barriers have no image lowering or band bending", "the k-mesh is shifted to leave out the zone's centre, so states at a band's very edge aren't sampled; a negative barrier means that the Fermi level lies in the band, and its size is rough", "in choosing the cells, any more or less O than a stoichiometric face has was priced at whichever end of the semiconductor's range of chemical potentials favours it least"], "caution": "Some of these results are doubtful; see the notes after them.", "electron_barrier_eV": 0.08, "hole_barrier_eV": 4.1, "hse06_band_gap_eV": 4.19, "interface_energy_J_per_m2": 0.68, "interface_energy_with_no_reservoir_J_per_m2": 1.19, "values_are": "means over the cells", "cells_without_a_result": 0, "barrier_standard_error_eV": 0.16, "barrier_standard_error_is": "from the 0.27 eV by which such a contact's cells usually scatter", "chemical_potentials_against_the_elements_eV": {"Ga": -0.27, "O": -3.3, "Ti": -0.8}, "cells": [{"contact_face": "(101)", "contact_strains_percent": [4.1, -0.0], "area_angstrom2": 74.5, "formula": "Ga112O105Ti22", "electron_barrier_eV": 0.01, "hole_barrier_eV": 4.17, "interface_energy_J_per_m2": 0.54, "k_mesh": [4, 4, 1], "largest_force_eV_per_angstrom": 0.066, "relaxation_settled": true, "thickest_mixed_layer_angstrom": 0.6, "contact_atoms": 70, "contact_atoms_over_3.6_angstrom_from_the_semiconductors": 43, "structure_from_the_learned_potential": {"lattice_angstrom": [[-4.557, 6.128, 0.0], [-7.596, -6.128, 0.0], [4.617, 0.89, 39.655]], "species": ["Ga", "Ga", "Ga", "Ga", "Ga", "Ga", "Ga", "Ga", "Ga", "Ga", "Ga", "Ga", "O", "Ti", "Ti", "Ti", "Ti", "Ti", "O", "O", "O", "O", "O", "O", "O", "O", "Ga", "Ga", "O", "Ga", "Ga", "O", "O", "O", "Ga", "Ga", "Ga", "Ga", "O", "O", "O", "O", "O", "O", "O", "O", "Ga", "Ga", "Ga", "Ga", "O", "O", "O", "O", "Ga", "Ga", "Ga", "Ga", "O", "O", "O", "O", "O", "O", "O", "O", "Ga", "Ga", "Ga", "Ga", "O", "O", "O", "O", "Ga", "Ga", "Ga", "Ga", "O", "O", "O", "O", "O", "O", "O", "O", "Ga", "Ga", "Ga", "Ga", "O", "O", "O", "O", "Ga", "Ga", "Ga", "Ga", "O", "O", "O", "O", "O", "O", "O", "O", "Ga", "Ga", "Ga", "Ga", "O", "O", "O", "O", "Ga", "Ga", "Ga", "Ga", "O", "O", "O", "O", "O", "O", "O", "O", "Ga", "Ga", "Ga", "Ga", "O", "O", "O", "O", "Ga", "Ga", "Ga", "Ga", "O", "O", "O", "O", "O", "O", "O", "O", "Ga", "Ga", "Ga", "Ga", "O", "O", "O", "O", "Ga", "Ga", "Ga", "Ga", "O", "O", "O", "O", "O", "O", "O", "O", "Ga", "Ga", "Ga", "Ga", "O", "O", "O", "O", "Ga", "Ga", "Ga", "Ga", "O", "O", "O", "O", "O", "O", "O", "O", "Ti", "Ti", "Ti", "Ti", "Ti", "Ga", "Ga", "Ga", "Ga", "Ga", "Ga", "Ga", "Ga", "Ga", "Ga", "Ga", "Ga", "Ti", "Ti", "Ti", "Ti", "Ga", "Ga", "Ga", "Ga", "Ga", "Ga", "Ga", "Ga", "Ga", "Ga", "Ga", "Ga", "Ti", "Ti", "Ti", "Ti", "Ga", "Ga", "Ga", "Ga", "Ga", "Ga", "Ga", "Ga", "Ga", "Ga", "Ga", "Ga", "Ti", "Ti", "Ti", "Ti"], "cartesian_positions_angstrom": [[-4.869, 0.058, -15.684], [-7.507, -4.484, -15.559], [-7.081, 3.226, -15.433], [-9.713, -1.58, -15.35], [-4.485, 5.359, -14.618], [-4.986, -2.611, -14.546], [-7.509, 0.024, -14.518], [-3.027, 1.91, -14.277], [-3.245, -0.744, -13.944], [-5.573, 1.756, -13.931], [-9.874, 0.906, -13.83], [-7.646, -2.459, -13.333], [-7.654, -4.266, -12.789], [-5.892, 3.979, -12.85], [-1.379, 0.667, -12.662], [-5.358, -0.445, -12.432], [-7.736, 1.463, -12.349], [-10.561, -0.998, -12.198], [-6.25, -2.024, -11.902], [-9.087, -2.072, -11.877], [-7.393, 3.344, -11.833], [-4.403, 3.926, -11.685], [-1.54, 0.144, -10.809], [-7.584, 0.367, -10.817], [-4.616, 0.062, -10.789], [-10.648, 0.021, -10.683], [-6.1, -2.762, -10.213], [-9.063, -2.8, -10.148], [-9.155, 2.332, -10.031], [-7.568, 3.272, -9.986], [-4.498, 3.274, -9.953], [-2.973, 2.292, -9.95], [-7.569, -3.808, -9.922], [-6.017, 2.32, -9.74], [-3.041, 0.406, -9.586], [-7.63, -5.689, -9.519], [-9.12, 0.449, -9.492], [-6.081, 0.431, -9.481], [-6.104, -1.439, -8.894], [-9.077, -1.437, -8.889], [-3.042, -1.427, -8.871], [-4.56, 4.703, -8.807], [-1.523, 0.609, -8.16], [-4.541, 0.606, -8.156], [-10.62, 0.619, -8.148], [-7.608, 0.629, -8.148], [-7.6, -1.297, -7.424], [-4.56, -1.269, -7.406], [-10.636, -1.26, -7.391], [-6.066, 4.872, -7.375], [-4.548, -3.194, -7.223], [-3.05, 2.937, -7.202], [-7.6, -3.206, -7.181], [-6.076, 2.95, -7.122], [-1.529, 1.949, -6.816], [-6.073, -4.17, -6.812], [-4.558, 1.94, -6.801], [-7.595, 1.954, -6.789], [-6.081, -0.934, -6.294], [-3.043, -0.917, -6.281], [-4.55, 5.239, -6.263], [-9.111, -0.932, -6.288], [-1.524, 1.486, -5.062], [-6.071, -4.636, -5.06], [-7.6, 1.47, -5.05], [-4.557, 1.47, -5.054], [-6.076, -1.377, -4.484], [-3.038, -1.377, -4.484], [-4.557, 4.751, -4.484], [-9.115, -1.377, -4.484], [-6.076, 3.757, -4.196], [-3.038, 3.757, -4.196], [-7.596, -2.371, -4.196], [-4.557, -2.371, -4.196], [-6.076, 1.848, -3.866], [-3.038, 1.848, -3.866], [-7.596, -4.28, -3.866], [-9.115, 1.848, -3.866], [-6.076, -0.043, -3.178], [-3.038, -0.043, -3.178], [-4.557, 6.085, -3.178], [-9.115, -0.043, -3.178], [-1.519, 2.013, -2.462], [-6.076, -4.115, -2.462], [-7.596, 2.013, -2.462], [-4.557, 2.013, -2.462], [-1.519, 0.123, -1.775], [-10.634, 0.123, -1.775], [-7.596, 0.123, -1.775], [-4.557, 0.123, -1.775], [-6.076, 4.341, -1.445], [-10.634, -1.787, -1.445], [-7.596, -1.787, -1.445], [-4.557, -1.787, -1.445], [-9.115, -2.78, -1.156], [-6.076, -2.78, -1.156], [-7.596, 3.348, -1.156], [-4.557, 3.348, -1.156], [-6.076, 0.476, -0.616], [-3.038, 0.476, -0.616], [-7.596, -5.652, -0.616], [-9.115, 0.476, -0.616], [-9.115, -3.248, 0.616], [-6.076, -3.248, 0.616], [-7.596, 2.88, 0.616], [-4.557, 2.88, 0.616], [-6.076, 0.008, 1.156], [-3.038, 0.008, 1.156], [-7.596, -6.119, 1.156], [-9.115, 0.008, 1.156], [-1.519, -0.985, 1.445], [-10.634, -0.985, 1.445], [-7.596, -0.985, 1.445], [-4.557, -0.985, 1.445], [-6.076, 3.233, 1.775], [-3.038, 3.233, 1.775], [-7.596, -2.894, 1.775], [-4.557, -2.894, 1.775], [-6.076, 1.343, 2.462], [-3.038, 1.343, 2.462], [-7.596, -4.785, 2.462], [-9.115, 1.343, 2.462], [-9.115, -2.729, 3.178], [-6.076, -2.729, 3.178], [-7.596, 3.399, 3.178], [-4.557, 3.399, 3.178], [-1.519, 1.509, 3.866], [-6.076, -4.619, 3.866], [-7.596, 1.509, 3.866], [-4.557, 1.509, 3.866], [-1.519, -0.401, 4.196], [-10.634, -0.401, 4.196], [-7.596, -0.401, 4.196], [-4.557, -0.401, 4.196], [-9.115, -1.394, 4.484], [-6.076, -1.394, 4.484], [-3.038, -1.394, 4.484], [-4.557, 4.734, 4.484], [-6.075, 1.88, 5.06], [-3.039, 1.881, 5.054], [-7.596, -4.255, 5.051], [-9.114, 1.873, 5.053], [-9.118, -1.84, 6.286], [-6.076, -1.855, 6.274], [-3.035, -1.855, 6.28], [-4.559, 4.288, 6.291], [-7.595, -4.733, 6.794], [-9.109, 1.406, 6.801], [-3.043, 1.422, 6.804], [-6.072, 1.42, 6.812], [-10.63, 0.434, 7.2], [-7.588, 0.437, 7.195], [-1.527, 0.439, 7.198], [-4.556, 0.436, 7.199], [-7.593, -1.484, 7.397], [-4.558, -1.495, 7.395], [-6.078, 4.647, 7.41], [-10.636, -1.483, 7.423], [-7.594, -3.397, 8.128], [-4.552, -3.401, 8.148], [-3.044, 2.742, 8.162], [-6.076, 2.742, 8.181], [-3.041, -1.322, 8.827], [-6.069, -1.327, 8.819], [-9.114, -1.318, 8.853], [-4.56, 4.818, 8.874], [-9.117, -3.226, 9.455], [-6.064, -3.231, 9.46], [-7.559, 2.934, 9.543], [-4.605, 2.962, 9.563], [-4.559, 1.071, 9.997], [-7.589, 1.045, 9.997], [-1.514, 1.04, 10.006], [-10.642, 1.033, 10.022], [-3.04, 0.042, 10.052], [-6.066, 0.043, 10.068], [-9.11, 0.048, 10.114], [-4.568, 6.148, 10.185], [-7.597, -2.891, 10.665], [-4.534, -2.878, 10.691], [-3.034, 3.221, 10.732], [-6.108, 3.338, 10.819], [-6.066, -0.806, 11.711], [-3.099, -0.623, 11.797], [-9.102, -0.79, 11.804], [-4.539, 5.29, 11.837], [-7.545, -1.936, 12.214], [-10.627, -1.879, 12.227], [-4.595, -2.046, 12.314], [-6.132, 4.082, 12.616], [-3.26, 0.721, 13.268], [-6.149, -3.755, 13.591], [-5.874, 1.262, 13.675], [-8.997, -3.518, 13.894], [-8.2, 2.02, 14.115], [-3.939, 3.196, 14.528], [-1.148, 0.034, 14.584], [-3.453, -1.525, 14.649], [-6.556, -1.451, 14.821], [-9.333, -1.431, 15.545], [-4.502, 0.467, 15.715], [-6.383, 3.095, 15.778], [-7.02, -4.564, 15.776], [-4.42, 4.952, 16.563], [-7.153, 0.478, 16.465], [-2.222, 1.909, 16.516], [-4.826, -2.774, 16.533], [-2.622, -0.916, 17.313], [-9.79, 0.555, 17.284], [-4.814, 2.207, 17.569], [-7.579, -2.483, 17.308], [-7.628, 2.386, 18.241], [-10.195, -2.161, 18.18], [-5.368, -0.666, 18.166], [-8.044, -5.289, 18.255], [-5.492, 4.218, 19.109], [-8.101, -0.442, 19.054], [-3.155, 1.023, 19.124], [-5.863, -3.535, 19.027], [-10.859, -0.236, 19.955], [-5.91, 1.272, 19.957], [-8.583, -3.29, 19.973], [-3.664, -1.748, 19.925], [-1.439, 0.036, 20.853], [-8.649, 1.533, 20.8], [-3.729, 3.056, 20.734], [-6.364, -1.555, 20.768], [-6.436, 3.338, 21.591], [-9.091, -1.256, 21.658], [-4.16, 0.208, 21.71], [-6.753, -4.258, 21.64], [-4.277, 5.023, 22.442], [-6.882, 0.438, 22.434], [-2.088, 2.085, 22.524], [-4.703, -2.604, 22.553], [-9.6, 0.73, 23.367], [-4.708, 2.307, 23.319], [-7.427, -2.275, 23.43], [-2.453, -0.973, 23.463]]}, "structure_relaxed_in_r2scan": {"lattice_angstrom": [[-4.557, 6.128, 0.0], [-7.596, -6.128, 0.0], [4.58, 0.964, 39.657]], "species": ["Ga", "Ga", "Ga", "Ga", "Ga", "Ga", "Ga", "Ga", "Ga", "Ga", "Ga", "Ga", "O", "Ti", "Ti", "Ti", "Ti", "Ti", "O", "O", "O", "O", "O", "O", "O", "O", "Ga", "Ga", "O", "Ga", "Ga", "O", "O", "O", "Ga", "Ga", "Ga", "Ga", "O", "O", "O", "O", "O", "O", "O", "O", "Ga", "Ga", "Ga", "Ga", "O", "O", "O", "O", "Ga", "Ga", "Ga", "Ga", "O", "O", "O", "O", "O", "O", "O", "O", "Ga", "Ga", "Ga", "Ga", "O", "O", "O", "O", "Ga", "Ga", "Ga", "Ga", "O", "O", "O", "O", "O", "O", "O", "O", "Ga", "Ga", "Ga", "Ga", "O", "O", "O", "O", "Ga", "Ga", "Ga", "Ga", "O", "O", "O", "O", "O", "O", "O", "O", "Ga", "Ga", "Ga", "Ga", "O", "O", "O", "O", "Ga", "Ga", "Ga", "Ga", "O", "O", "O", "O", "O", "O", "O", "O", "Ga", "Ga", "Ga", "Ga", "O", "O", "O", "O", "Ga", "Ga", "Ga", "Ga", "O", "O", "O", "O", "O", "O", "O", "O", "Ga", "Ga", "Ga", "Ga", "O", "O", "O", "O", "Ga", "Ga", "Ga", "Ga", "O", "O", "O", "O", "O", "O", "O", "O", "Ga", "Ga", "Ga", "Ga", "O", "O", "O", "O", "Ga", "Ga", "Ga", "Ga", "O", "O", "O", "O", "O", "O", "O", "O", "Ti", "Ti", "Ti", "Ti", "Ti", "Ga", "Ga", "Ga", "Ga", "Ga", "Ga", "Ga", "Ga", "Ga", "Ga", "Ga", "Ga", "Ti", "Ti", "Ti", "Ti", "Ga", "Ga", "Ga", "Ga", "Ga", "Ga", "Ga", "Ga", "Ga", "Ga", "Ga", "Ga", "Ti", "Ti", "Ti", "Ti", "Ga", "Ga", "Ga", "Ga", "Ga", "Ga", "Ga", "Ga", "Ga", "Ga", "Ga", "Ga", "Ti", "Ti", "Ti", "Ti"], "cartesian_positions_angstrom": [[-4.8, -0.038, -15.685], [-7.49, -4.547, -15.597], [-7.055, 3.128, -15.414], [-9.67, -1.657, -15.436], [-4.371, 5.316, -14.653], [-4.956, -2.707, -14.528], [-7.42, 0.04, -14.564], [-2.778, 1.85, -14.437], [-3.262, -0.738, -13.862], [-5.373, 1.716, -13.993], [-9.874, 0.792, -13.837], [-7.608, -2.446, -13.362], [-7.623, -4.214, -12.72], [-5.874, 3.911, -12.959], [-1.248, 0.647, -12.683], [-5.415, -0.412, -12.428], [-7.656, 1.42, -12.397], [-10.632, -1.015, -12.148], [-6.282, -2.011, -11.863], [-9.13, -2.056, -11.873], [-7.322, 3.279, -11.847], [-4.486, 3.945, -11.653], [-1.531, 0.205, -10.794], [-7.611, 0.407, -10.738], [-4.659, 0.098, -10.741], [-10.672, 0.051, -10.637], [-6.124, -2.743, -10.207], [-9.091, -2.786, -10.167], [-9.182, 2.382, -9.931], [-7.587, 3.285, -10.028], [-4.539, 3.278, -9.95], [-3.001, 2.32, -9.876], [-7.595, -3.768, -9.845], [-6.051, 2.348, -9.637], [-3.068, 0.413, -9.652], [-7.652, -5.661, -9.522], [-9.134, 0.473, -9.509], [-6.108, 0.446, -9.481], [-6.118, -1.429, -8.843], [-9.102, -1.431, -8.858], [-3.045, -1.414, -8.872], [-4.572, 4.709, -8.776], [-1.524, 0.616, -8.128], [-4.555, 0.612, -8.117], [-10.63, 0.632, -8.111], [-7.626, 0.628, -8.091], [-7.609, -1.277, -7.427], [-4.57, -1.249, -7.422], [-10.638, -1.245, -7.407], [-6.073, 4.889, -7.391], [-4.553, -3.166, -7.135], [-3.053, 2.955, -7.12], [-7.606, -3.18, -7.096], [-6.079, 2.975, -7.032], [-1.533, 1.954, -6.819], [-6.078, -4.157, -6.81], [-4.564, 1.947, -6.802], [-7.597, 1.967, -6.787], [-6.086, -0.921, -6.264], [-3.047, -0.911, -6.264], [-4.553, 5.246, -6.243], [-9.119, -0.923, -6.263], [-1.525, 1.501, -5.036], [-6.072, -4.62, -5.033], [-7.6, 1.49, -5.021], [-4.557, 1.486, -5.026], [-6.076, -1.377, -4.484], [-3.038, -1.377, -4.484], [-4.557, 4.751, -4.484], [-9.115, -1.377, -4.484], [-6.076, 3.757, -4.196], [-3.038, 3.757, -4.196], [-7.596, -2.371, -4.196], [-4.557, -2.371, -4.196], [-6.076, 1.848, -3.866], [-3.038, 1.848, -3.866], [-7.596, -4.28, -3.866], [-9.115, 1.848, -3.866], [-6.076, -0.043, -3.178], [-3.038, -0.043, -3.178], [-4.557, 6.085, -3.178], [-9.115, -0.043, -3.178], [-1.519, 2.013, -2.462], [-6.076, -4.115, -2.462], [-7.596, 2.013, -2.462], [-4.557, 2.013, -2.462], [-1.519, 0.123, -1.775], [-10.634, 0.123, -1.775], [-7.596, 0.123, -1.775], [-4.557, 0.123, -1.775], [-6.076, 4.341, -1.445], [-10.634, -1.787, -1.445], [-7.596, -1.787, -1.445], [-4.557, -1.787, -1.445], [-9.115, -2.78, -1.156], [-6.076, -2.78, -1.156], [-7.596, 3.348, -1.156], [-4.557, 3.348, -1.156], [-6.076, 0.476, -0.616], [-3.038, 0.476, -0.616], [-7.596, -5.652, -0.616], [-9.115, 0.476, -0.616], [-9.115, -3.248, 0.616], [-6.076, -3.248, 0.616], [-7.596, 2.88, 0.616], [-4.557, 2.88, 0.616], [-6.076, 0.008, 1.156], [-3.038, 0.008, 1.156], [-7.596, -6.119, 1.156], [-9.115, 0.008, 1.156], [-1.519, -0.985, 1.445], [-10.634, -0.985, 1.445], [-7.596, -0.985, 1.445], [-4.557, -0.985, 1.445], [-6.076, 3.233, 1.775], [-3.038, 3.233, 1.775], [-7.596, -2.894, 1.775], [-4.557, -2.894, 1.775], [-6.076, 1.343, 2.462], [-3.038, 1.343, 2.462], [-7.596, -4.785, 2.462], [-9.115, 1.343, 2.462], [-9.115, -2.729, 3.178], [-6.076, -2.729, 3.178], [-7.596, 3.399, 3.178], [-4.557, 3.399, 3.178], [-1.519, 1.509, 3.866], [-6.076, -4.619, 3.866], [-7.596, 1.509, 3.866], [-4.557, 1.509, 3.866], [-1.519, -0.401, 4.196], [-10.634, -0.401, 4.196], [-7.596, -0.401, 4.196], [-4.557, -0.401, 4.196], [-9.115, -1.394, 4.484], [-6.076, -1.394, 4.484], [-3.038, -1.394, 4.484], [-4.557, 4.734, 4.484], [-6.076, 1.864, 5.032], [-3.038, 1.865, 5.027], [-7.596, -4.272, 5.026], [-9.115, 1.857, 5.026], [-9.118, -1.848, 6.262], [-6.078, -1.866, 6.247], [-3.036, -1.865, 6.256], [-4.559, 4.275, 6.267], [-7.596, -4.734, 6.799], [-9.115, 1.404, 6.804], [-3.042, 1.416, 6.806], [-6.075, 1.418, 6.814], [-10.634, 0.412, 7.122], [-7.592, 0.419, 7.115], [-1.526, 0.416, 7.116], [-4.558, 0.418, 7.109], [-7.594, -1.502, 7.407], [-4.56, -1.514, 7.405], [-6.078, 4.628, 7.422], [-10.638, -1.502, 7.436], [-7.598, -3.398, 8.1], [-4.568, -3.4, 8.114], [-3.03, 2.737, 8.128], [-6.083, 2.742, 8.147], [-3.044, -1.319, 8.795], [-6.077, -1.323, 8.776], [-9.121, -1.319, 8.824], [-4.557, 4.809, 8.842], [-9.116, -3.235, 9.481], [-6.061, -3.23, 9.501], [-7.559, 2.934, 9.587], [-4.622, 2.956, 9.6], [-4.568, 1.049, 9.899], [-7.602, 1.024, 9.926], [-1.51, 1.014, 9.927], [-10.651, 1.008, 9.961], [-3.045, 0.035, 10.055], [-6.076, 0.036, 10.06], [-9.119, 0.037, 10.123], [-4.574, 6.129, 10.196], [-7.602, -2.889, 10.63], [-4.538, -2.869, 10.656], [-3.039, 3.188, 10.71], [-6.106, 3.316, 10.779], [-6.072, -0.846, 11.658], [-3.107, -0.594, 11.789], [-9.112, -0.813, 11.778], [-4.55, 5.254, 11.817], [-7.566, -1.947, 12.243], [-10.622, -1.91, 12.246], [-4.61, -1.995, 12.325], [-6.087, 4.065, 12.685], [-3.253, 0.768, 13.239], [-6.153, -3.666, 13.691], [-5.877, 1.285, 13.682], [-8.948, -3.527, 13.865], [-8.203, 2.057, 14.121], [-3.937, 3.206, 14.546], [-1.203, 0.029, 14.645], [-3.478, -1.494, 14.642], [-6.445, -1.326, 14.809], [-9.325, -1.46, 15.546], [-4.493, 0.498, 15.747], [-6.394, 3.102, 15.777], [-7.035, -4.56, 15.814], [-4.394, 4.974, 16.581], [-7.146, 0.487, 16.477], [-2.211, 1.916, 16.5], [-4.83, -2.788, 16.535], [-2.592, -0.893, 17.305], [-9.774, 0.543, 17.232], [-4.819, 2.221, 17.58], [-7.57, -2.463, 17.294], [-7.624, 2.389, 18.242], [-10.188, -2.174, 18.206], [-5.377, -0.675, 18.167], [-8.028, -5.26, 18.263], [-5.48, 4.22, 19.099], [-8.111, -0.439, 19.05], [-3.157, 1.016, 19.13], [-5.858, -3.546, 19.048], [-10.846, -0.226, 19.965], [-5.902, 1.284, 19.955], [-8.574, -3.294, 20.003], [-3.651, -1.753, 19.901], [-1.431, 0.025, 20.851], [-8.647, 1.525, 20.768], [-3.725, 3.041, 20.75], [-6.369, -1.547, 20.723], [-6.445, 3.339, 21.603], [-9.11, -1.263, 21.671], [-4.152, 0.204, 21.69], [-6.763, -4.288, 21.667], [-4.275, 5.002, 22.457], [-6.882, 0.442, 22.392], [-2.061, 2.066, 22.537], [-4.692, -2.602, 22.476], [-9.588, 0.701, 23.417], [-4.698, 2.28, 23.341], [-7.406, -2.244, 23.414], [-2.464, -0.961, 23.488]]}}, {"contact_face": "(101)", "contact_strains_percent": [4.1, -0.0], "area_angstrom2": 74.5, "formula": "Ga104O105Ti17", "electron_barrier_eV": 0.05, "hole_barrier_eV": 4.13, "interface_energy_J_per_m2": 0.64, "rough_electron_barriers_at_the_semiconductors_upper_and_lower_faces_from_the_field_in_its_middle_eV": [-0.19, 0.3], "k_mesh": [4, 4, 1], "largest_force_eV_per_angstrom": 0.096, "relaxation_settled": true, "thickest_mixed_layer_angstrom": 1.9, "contact_atoms": 55, "contact_atoms_over_3.6_angstrom_from_the_semiconductors": 23, "structure_from_the_learned_potential": {"lattice_angstrom": [[-4.557, 6.128, 0.0], [-7.596, -6.128, 0.0], [-1.157, 2.964, 37.161]], "species": ["Ga", "Ga", "Ga", "Ga", "Ga", "Ga", "Ga", "Ga", "Ga", "Ti", "Ti", "O", "Ga", "Ti", "Ti", "Ga", "O", "O", "O", "O", "O", "O", "O", "O", "Ga", "Ga", "Ga", "Ga", "O", "O", "O", "O", "Ga", "Ga", "Ga", "Ga", "O", "O", "O", "O", "O", "O", "O", "O", "Ga", "Ga", "Ga", "Ga", "O", "O", "O", "O", "Ga", "Ga", "Ga", "Ga", "O", "O", "O", "O", "O", "O", "O", "O", "Ga", "Ga", "Ga", "Ga", "O", "O", "O", "O", "Ga", "Ga", "Ga", "Ga", "O", "O", "O", "O", "O", "O", "O", "O", "Ga", "Ga", "Ga", "Ga", "O", "O", "O", "O", "Ga", "Ga", "Ga", "Ga", "O", "O", "O", "O", "O", "O", "O", "O", "Ga", "Ga", "Ga", "Ga", "O", "O", "O", "O", "Ga", "Ga", "Ga", "Ga", "O", "O", "O", "O", "O", "O", "O", "O", "Ga", "Ga", "Ga", "Ga", "O", "O", "O", "O", "Ga", "Ga", "Ga", "Ga", "O", "O", "O", "O", "O", "O", "O", "O", "Ga", "Ga", "Ga", "Ga", "O", "O", "O", "O", "Ga", "Ga", "Ga", "Ga", "O", "O", "O", "O", "O", "O", "O", "O", "Ga", "Ga", "Ga", "Ga", "O", "O", "O", "Ga", "O", "Ga", "Ga", "Ga", "O", "O", "O", "O", "O", "O", "O", "Ti", "O", "Ti", "Ti", "Ti", "Ti", "Ga", "Ga", "Ga", "Ga", "Ga", "Ga", "Ga", "Ga", "Ga", "Ga", "Ga", "Ga", "Ga", "Ti", "Ti", "Ti", "Ti", "Ga", "Ga", "Ga", "Ga", "Ga", "Ga", "Ga", "Ga", "Ga", "Ga", "Ga", "Ga", "Ti", "Ti", "Ti", "Ti", "Ga", "Ga", "Ga", "Ga"], "cartesian_positions_angstrom": [[-6.013, 1.183, -15.308], [-8.682, -3.011, -15.111], [-11.122, -0.368, -15.078], [-3.644, -1.526, -14.902], [-5.597, 3.924, -14.622], [-8.368, -0.344, -14.475], [-5.589, -3.417, -14.173], [-3.264, 1.074, -14.074], [-8.219, -4.915, -13.678], [-7.424, 2.386, -13.362], [-3.004, 3.846, -13.209], [-6.069, 1.067, -12.764], [-10.51, 0.637, -12.586], [-4.952, -0.286, -12.412], [-1.392, -1.062, -12.25], [-7.848, -0.887, -12.204], [-6.151, -1.787, -11.886], [-2.835, -2.283, -11.879], [-9.217, -2.179, -11.813], [-4.453, 3.994, -11.798], [-10.631, 0.206, -10.745], [-1.51, -0.004, -10.735], [-4.498, 0.065, -10.7], [-7.674, 0.095, -10.642], [-6.083, -2.703, -10.225], [-7.573, 3.308, -10.081], [-9.132, -2.811, -10.072], [-4.521, 3.282, -10.058], [-9.138, 2.393, -10.052], [-7.578, -3.764, -10.034], [-3.021, 2.261, -9.952], [-6.053, 2.298, -9.909], [-7.559, -5.672, -9.549], [-9.163, 0.473, -9.518], [-6.123, 0.428, -9.475], [-3.011, 0.407, -9.475], [-6.082, -1.44, -8.857], [-4.534, 4.677, -8.848], [-3.017, -1.462, -8.838], [-9.149, -1.452, -8.824], [-1.49, 0.619, -8.165], [-10.638, 0.634, -8.146], [-4.553, 0.603, -8.139], [-7.619, 0.632, -8.124], [-7.613, -1.278, -7.411], [-10.632, -1.285, -7.409], [-6.06, 4.84, -7.403], [-4.563, -1.284, -7.403], [-4.554, -3.198, -7.192], [-7.604, -3.2, -7.192], [-3.042, 2.912, -7.18], [-6.069, 2.922, -7.167], [-6.08, -4.166, -6.808], [-1.517, 1.941, -6.804], [-4.556, 1.932, -6.795], [-7.597, 1.954, -6.789], [-6.084, -0.93, -6.283], [-3.032, -0.922, -6.283], [-4.552, 5.211, -6.278], [-9.122, -0.919, -6.274], [-1.519, 1.477, -5.051], [-6.077, -4.636, -5.055], [-7.596, 1.482, -5.043], [-4.558, 1.471, -5.043], [-6.076, -1.377, -4.484], [-3.038, -1.377, -4.484], [-4.557, 4.751, -4.484], [-9.115, -1.377, -4.484], [-6.076, 3.757, -4.196], [-3.038, 3.757, -4.196], [-7.596, -2.371, -4.196], [-4.557, -2.371, -4.196], [-6.076, 1.848, -3.866], [-3.038, 1.848, -3.866], [-7.596, -4.28, -3.866], [-9.115, 1.848, -3.866], [-6.076, -0.043, -3.178], [-3.038, -0.043, -3.178], [-4.557, 6.085, -3.178], [-9.115, -0.043, -3.178], [-1.519, 2.013, -2.462], [-6.076, -4.115, -2.462], [-7.596, 2.013, -2.462], [-4.557, 2.013, -2.462], [-1.519, 0.123, -1.775], [-10.634, 0.123, -1.775], [-7.596, 0.123, -1.775], [-4.557, 0.123, -1.775], [-6.076, 4.341, -1.445], [-10.634, -1.787, -1.445], [-7.596, -1.787, -1.445], [-4.557, -1.787, -1.445], [-9.115, -2.78, -1.156], [-6.076, -2.78, -1.156], [-7.596, 3.348, -1.156], [-4.557, 3.348, -1.156], [-6.076, 0.476, -0.616], [-3.038, 0.476, -0.616], [-7.596, -5.652, -0.616], [-9.115, 0.476, -0.616], [-9.115, -3.248, 0.616], [-6.076, -3.248, 0.616], [-7.596, 2.88, 0.616], [-4.557, 2.88, 0.616], [-6.076, 0.008, 1.156], [-3.038, 0.008, 1.156], [-7.596, -6.119, 1.156], [-9.115, 0.008, 1.156], [-1.519, -0.985, 1.445], [-10.634, -0.985, 1.445], [-7.596, -0.985, 1.445], [-4.557, -0.985, 1.445], [-6.076, 3.233, 1.775], [-3.038, 3.233, 1.775], [-7.596, -2.894, 1.775], [-4.557, -2.894, 1.775], [-6.076, 1.343, 2.462], [-3.038, 1.343, 2.462], [-7.596, -4.785, 2.462], [-9.115, 1.343, 2.462], [-9.115, -2.729, 3.178], [-6.076, -2.729, 3.178], [-7.596, 3.399, 3.178], [-4.557, 3.399, 3.178], [-1.519, 1.509, 3.866], [-6.076, -4.619, 3.866], [-7.596, 1.509, 3.866], [-4.557, 1.509, 3.866], [-1.519, -0.401, 4.196], [-10.634, -0.401, 4.196], [-7.596, -0.401, 4.196], [-4.557, -0.401, 4.196], [-9.115, -1.394, 4.484], [-6.076, -1.394, 4.484], [-3.038, -1.394, 4.484], [-4.557, 4.734, 4.484], [-6.073, 1.875, 5.056], [-3.037, 1.883, 5.046], [-7.597, -4.243, 5.05], [-9.118, 1.872, 5.067], [-9.106, -1.822, 6.297], [-6.086, -1.83, 6.3], [-3.04, -1.87, 6.275], [-4.553, 4.285, 6.288], [-3.04, 1.368, 6.771], [-7.592, -4.725, 6.787], [-6.069, 1.41, 6.804], [-9.119, 1.431, 6.826], [-4.558, 0.405, 7.168], [-1.512, 0.414, 7.177], [-10.638, 0.45, 7.211], [-7.596, 0.466, 7.227], [-10.631, -1.464, 7.407], [-6.078, 4.607, 7.402], [-4.556, -1.509, 7.408], [-7.596, -1.442, 7.429], [-3.035, 2.717, 8.101], [-7.57, -3.382, 8.135], [-6.074, 2.722, 8.161], [-4.576, -3.374, 8.185], [-3.017, -1.353, 8.822], [-9.142, -1.305, 8.871], [-4.502, 4.765, 8.878], [-6.13, -1.301, 8.915], [-9.104, -3.266, 9.315], [-4.507, 2.9, 9.506], [-7.624, 2.905, 9.524], [-6.122, -3.167, 9.593], [-4.526, 1.025, 9.87], [-1.465, 1.002, 9.886], [-10.623, 1.083, 10.045], [-3.003, 0.048, 10.029], [-7.653, 1.034, 10.081], [-12.101, 0.024, 10.109], [-6.086, 0.094, 10.137], [-9.153, -0.013, 10.238], [-6.025, 3.149, 10.725], [-2.91, 3.062, 10.752], [-4.612, -2.77, 10.759], [-7.742, -2.841, 10.782], [-2.926, -0.827, 11.666], [-4.554, 5.378, 11.787], [-9.405, -0.805, 11.924], [-9.176, -2.674, 11.941], [-5.807, -0.325, 11.936], [-5.994, 4.221, 12.211], [-4.518, -1.735, 12.31], [-10.885, -0.664, 13.368], [-5.778, 0.707, 13.581], [-8.139, -4.438, 13.697], [-5.56, -4.104, 13.945], [-7.606, 3.006, 14.045], [-4.756, 3.168, 14.274], [-3.228, 0.456, 14.302], [-8.026, 0.632, 14.761], [-9.779, -2.739, 14.821], [-5.438, -1.588, 14.916], [-0.821, -0.437, 14.952], [-7.292, -3.252, 16.014], [-9.852, -0.23, 16.055], [-4.792, 1.355, 16.105], [-2.497, -1.811, 16.235], [-4.19, 4.192, 16.852], [-4.606, -3.46, 16.856], [-1.97, 1.129, 16.813], [-6.887, -0.447, 16.918], [-9.046, -2.166, 17.676], [-6.468, 2.351, 17.754], [-6.832, -5.176, 17.701], [-4.198, -0.63, 17.727], [-8.61, 0.655, 18.603], [-1.295, -0.808, 18.611], [-6.333, -2.386, 18.645], [-3.69, 2.18, 18.491], [-10.754, -1.117, 19.417], [-3.586, -2.643, 19.378], [-8.522, -4.167, 19.422], [-5.881, 0.425, 19.479], [-5.381, 3.192, 20.248], [-5.81, -4.395, 20.293], [-3.176, 0.208, 20.195], [-8.085, -1.339, 20.444], [-2.769, 2.991, 21.092], [-7.564, 1.454, 21.209], [-0.345, -0.195, 21.166], [-5.287, -1.533, 21.146]]}, "structure_relaxed_in_r2scan": {"lattice_angstrom": [[-4.557, 6.128, 0.0], [-7.596, -6.128, 0.0], [-1.176, 2.965, 37.178]], "species": ["Ga", "Ga", "Ga", "Ga", "Ga", "Ga", "Ga", "Ga", "Ga", "Ti", "Ti", "O", "Ga", "Ti", "Ti", "Ga", "O", "O", "O", "O", "O", "O", "O", "O", "Ga", "Ga", "Ga", "Ga", "O", "O", "O", "O", "Ga", "Ga", "Ga", "Ga", "O", "O", "O", "O", "O", "O", "O", "O", "Ga", "Ga", "Ga", "Ga", "O", "O", "O", "O", "Ga", "Ga", "Ga", "Ga", "O", "O", "O", "O", "O", "O", "O", "O", "Ga", "Ga", "Ga", "Ga", "O", "O", "O", "O", "Ga", "Ga", "Ga", "Ga", "O", "O", "O", "O", "O", "O", "O", "O", "Ga", "Ga", "Ga", "Ga", "O", "O", "O", "O", "Ga", "Ga", "Ga", "Ga", "O", "O", "O", "O", "O", "O", "O", "O", "Ga", "Ga", "Ga", "Ga", "O", "O", "O", "O", "Ga", "Ga", "Ga", "Ga", "O", "O", "O", "O", "O", "O", "O", "O", "Ga", "Ga", "Ga", "Ga", "O", "O", "O", "O", "Ga", "Ga", "Ga", "Ga", "O", "O", "O", "O", "O", "O", "O", "O", "Ga", "Ga", "Ga", "Ga", "O", "O", "O", "O", "Ga", "Ga", "Ga", "Ga", "O", "O", "O", "O", "O", "O", "O", "O", "Ga", "Ga", "Ga", "Ga", "O", "O", "O", "Ga", "O", "Ga", "Ga", "Ga", "O", "O", "O", "O", "O", "O", "O", "Ti", "O", "Ti", "Ti", "Ti", "Ti", "Ga", "Ga", "Ga", "Ga", "Ga", "Ga", "Ga", "Ga", "Ga", "Ga", "Ga", "Ga", "Ga", "Ti", "Ti", "Ti", "Ti", "Ga", "Ga", "Ga", "Ga", "Ga", "Ga", "Ga", "Ga", "Ga", "Ga", "Ga", "Ga", "Ti", "Ti", "Ti", "Ti", "Ga", "Ga", "Ga", "Ga"], "cartesian_positions_angstrom": [[-6.028, 1.19, -15.332], [-8.62, -2.986, -15.042], [-10.976, -0.322, -15.164], [-3.662, -1.527, -14.967], [-5.544, 3.974, -14.617], [-8.263, -0.328, -14.451], [-5.572, -3.431, -14.227], [-3.271, 1.065, -14.137], [-8.228, -5.07, -13.801], [-7.404, 2.542, -13.409], [-3.108, 3.945, -13.22], [-6.099, 1.194, -12.749], [-10.52, 0.686, -12.607], [-5.005, -0.166, -12.438], [-1.37, -1.08, -12.282], [-7.848, -0.953, -12.206], [-6.123, -1.777, -11.851], [-2.834, -2.291, -11.852], [-9.244, -2.173, -11.791], [-4.438, 4.003, -11.729], [-10.633, 0.246, -10.735], [-1.511, -0.008, -10.683], [-4.537, 0.111, -10.676], [-7.678, 0.074, -10.622], [-6.079, -2.709, -10.24], [-7.577, 3.304, -10.089], [-9.145, -2.804, -10.091], [-4.526, 3.275, -10.036], [-9.14, 2.397, -9.955], [-7.583, -3.743, -9.958], [-3.023, 2.271, -9.851], [-6.062, 2.307, -9.827], [-7.579, -5.664, -9.58], [-9.166, 0.471, -9.531], [-6.123, 0.416, -9.507], [-3.009, 0.397, -9.516], [-6.081, -1.449, -8.824], [-4.537, 4.673, -8.804], [-3.029, -1.467, -8.812], [-9.153, -1.458, -8.792], [-1.499, 0.613, -8.125], [-10.64, 0.63, -8.124], [-4.554, 0.595, -8.105], [-7.615, 0.625, -8.098], [-7.614, -1.272, -7.427], [-10.634, -1.272, -7.417], [-6.06, 4.856, -7.413], [-4.566, -1.278, -7.418], [-4.555, -3.188, -7.111], [-7.606, -3.188, -7.112], [-3.045, 2.93, -7.088], [-6.068, 2.94, -7.084], [-6.082, -4.17, -6.814], [-1.522, 1.94, -6.807], [-4.557, 1.927, -6.799], [-7.594, 1.952, -6.793], [-6.087, -0.926, -6.26], [-3.034, -0.922, -6.261], [-4.552, 5.223, -6.252], [-9.121, -0.91, -6.251], [-1.519, 1.492, -5.025], [-6.077, -4.623, -5.03], [-7.596, 1.495, -5.019], [-4.559, 1.484, -5.018], [-6.076, -1.377, -4.484], [-3.038, -1.377, -4.484], [-4.557, 4.751, -4.484], [-9.115, -1.377, -4.484], [-6.076, 3.757, -4.196], [-3.038, 3.757, -4.196], [-7.596, -2.371, -4.196], [-4.557, -2.371, -4.196], [-6.076, 1.848, -3.866], [-3.038, 1.848, -3.866], [-7.596, -4.28, -3.866], [-9.115, 1.848, -3.866], [-6.076, -0.043, -3.178], [-3.038, -0.043, -3.178], [-4.557, 6.085, -3.178], [-9.115, -0.043, -3.178], [-1.519, 2.013, -2.462], [-6.076, -4.115, -2.462], [-7.596, 2.013, -2.462], [-4.557, 2.013, -2.462], [-1.519, 0.123, -1.775], [-10.634, 0.123, -1.775], [-7.596, 0.123, -1.775], [-4.557, 0.123, -1.775], [-6.076, 4.341, -1.445], [-10.634, -1.787, -1.445], [-7.596, -1.787, -1.445], [-4.557, -1.787, -1.445], [-9.115, -2.78, -1.156], [-6.076, -2.78, -1.156], [-7.596, 3.348, -1.156], [-4.557, 3.348, -1.156], [-6.076, 0.476, -0.616], [-3.038, 0.476, -0.616], [-7.596, -5.652, -0.616], [-9.115, 0.476, -0.616], [-9.115, -3.248, 0.616], [-6.076, -3.248, 0.616], [-7.596, 2.88, 0.616], [-4.557, 2.88, 0.616], [-6.076, 0.008, 1.156], [-3.038, 0.008, 1.156], [-7.596, -6.119, 1.156], [-9.115, 0.008, 1.156], [-1.519, -0.985, 1.445], [-10.634, -0.985, 1.445], [-7.596, -0.985, 1.445], [-4.557, -0.985, 1.445], [-6.076, 3.233, 1.775], [-3.038, 3.233, 1.775], [-7.596, -2.894, 1.775], [-4.557, -2.894, 1.775], [-6.076, 1.343, 2.462], [-3.038, 1.343, 2.462], [-7.596, -4.785, 2.462], [-9.115, 1.343, 2.462], [-9.115, -2.729, 3.178], [-6.076, -2.729, 3.178], [-7.596, 3.399, 3.178], [-4.557, 3.399, 3.178], [-1.519, 1.509, 3.866], [-6.076, -4.619, 3.866], [-7.596, 1.509, 3.866], [-4.557, 1.509, 3.866], [-1.519, -0.401, 4.196], [-10.634, -0.401, 4.196], [-7.596, -0.401, 4.196], [-4.557, -0.401, 4.196], [-9.115, -1.394, 4.484], [-6.076, -1.394, 4.484], [-3.038, -1.394, 4.484], [-4.557, 4.734, 4.484], [-6.074, 1.86, 5.031], [-3.037, 1.866, 5.02], [-7.598, -4.257, 5.023], [-9.118, 1.858, 5.039], [-9.107, -1.828, 6.27], [-6.085, -1.834, 6.278], [-3.041, -1.87, 6.255], [-4.555, 4.279, 6.265], [-3.042, 1.372, 6.777], [-7.597, -4.721, 6.789], [-6.07, 1.415, 6.81], [-9.121, 1.435, 6.829], [-4.561, 0.396, 7.1], [-1.512, 0.4, 7.101], [-10.64, 0.435, 7.13], [-7.599, 0.45, 7.15], [-10.632, -1.477, 7.412], [-6.08, 4.597, 7.417], [-4.558, -1.518, 7.426], [-7.596, -1.453, 7.436], [-3.032, 2.725, 8.072], [-7.587, -3.377, 8.102], [-6.077, 2.726, 8.138], [-4.571, -3.373, 8.155], [-3.025, -1.342, 8.799], [-9.144, -1.297, 8.832], [-4.517, 4.767, 8.846], [-6.128, -1.297, 8.885], [-9.109, -3.264, 9.332], [-4.516, 2.905, 9.554], [-7.635, 2.914, 9.559], [-6.144, -3.161, 9.638], [-4.541, 1.015, 9.825], [-1.479, 0.985, 9.819], [-10.628, 1.069, 9.959], [-3.019, 0.048, 10.045], [-7.661, 1.023, 10.033], [-12.113, 0.027, 10.102], [-6.094, 0.089, 10.149], [-9.161, -0.016, 10.238], [-6.043, 3.16, 10.71], [-2.921, 3.053, 10.708], [-4.617, -2.765, 10.715], [-7.755, -2.852, 10.728], [-2.947, -0.827, 11.655], [-4.566, 5.406, 11.763], [-9.427, -0.812, 11.895], [-9.199, -2.701, 11.984], [-5.826, -0.345, 11.925], [-6.015, 4.248, 12.245], [-4.532, -1.761, 12.334], [-10.886, -0.703, 13.313], [-5.762, 0.642, 13.59], [-8.146, -4.406, 13.779], [-5.554, -4.081, 13.878], [-7.609, 3.071, 14.112], [-4.747, 3.169, 14.249], [-3.205, 0.569, 14.305], [-7.996, 0.753, 14.832], [-9.802, -2.749, 14.879], [-5.365, -1.578, 14.97], [-0.832, -0.466, 14.913], [-7.235, -3.248, 16.019], [-9.791, -0.257, 16.059], [-4.806, 1.36, 16.123], [-2.44, -1.791, 16.262], [-4.179, 4.176, 16.809], [-4.579, -3.48, 16.833], [-1.965, 1.109, 16.818], [-6.885, -0.45, 16.886], [-9.039, -2.199, 17.656], [-6.47, 2.336, 17.771], [-6.824, -5.227, 17.639], [-4.189, -0.639, 17.712], [-8.622, 0.618, 18.58], [-1.317, -0.86, 18.591], [-6.353, -2.426, 18.604], [-3.681, 2.174, 18.498], [-10.751, -1.12, 19.432], [-3.607, -2.653, 19.373], [-8.5, -4.22, 19.414], [-5.838, 0.444, 19.516], [-5.363, 3.223, 20.273], [-5.788, -4.422, 20.284], [-3.152, 0.177, 20.232], [-8.058, -1.335, 20.434], [-2.745, 2.989, 21.024], [-7.615, 1.461, 21.15], [-0.326, -0.176, 21.147], [-5.307, -1.583, 21.12]]}}, {"contact_face": "(103)", "contact_strains_percent": [4.1, -0.0], "area_angstrom2": 55.9, "formula": "Ga81O77Ti13", "electron_barrier_eV": 0.18, "hole_barrier_eV": 4.0, "interface_energy_J_per_m2": 0.85, "rough_electron_barriers_at_the_semiconductors_upper_and_lower_faces_from_the_field_in_its_middle_eV": [0.42, -0.06], "k_mesh": [4, 4, 1], "largest_force_eV_per_angstrom": 0.122, "relaxation_settled": true, "thickest_mixed_layer_angstrom": 0.0, "contact_atoms": 46, "contact_atoms_over_3.6_angstrom_from_the_semiconductors": 28, "structure_from_the_learned_potential": {"lattice_angstrom": [[4.557, 6.128, 0.0], [-4.557, 6.128, 0.0], [0.814, -3.302, 37.072]], "species": ["Ti", "Ti", "Ga", "Ga", "Ga", "Ga", "Ga", "Ga", "Ti", "Ti", "Ga", "Ti", "O", "O", "O", "O", "O", "O", "Ga", "Ga", "O", "Ga", "O", "O", "Ga", "Ga", "Ga", "O", "O", "O", "O", "O", "O", "Ga", "Ga", "Ga", "O", "O", "O", "Ga", "Ga", "Ga", "O", "O", "O", "O", "O", "O", "Ga", "Ga", "Ga", "O", "O", "O", "Ga", "Ga", "Ga", "O", "O", "O", "O", "O", "O", "Ga", "Ga", "Ga", "O", "O", "O", "Ga", "Ga", "Ga", "O", "O", "O", "O", "O", "O", "Ga", "Ga", "Ga", "O", "O", "O", "Ga", "Ga", "Ga", "O", "O", "O", "O", "O", "O", "Ga", "Ga", "Ga", "O", "O", "O", "Ga", "Ga", "Ga", "O", "O", "O", "O", "O", "O", "Ga", "Ga", "Ga", "O", "O", "O", "Ga", "Ga", "Ga", "O", "O", "O", "O", "O", "O", "Ga", "Ga", "Ga", "O", "O", "Ga", "Ga", "O", "Ga", "O", "O", "O", "O", "O", "Ga", "Ga", "Ti", "Ti", "Ga", "Ga", "Ga", "Ga", "Ga", "Ga", "Ti", "Ti", "Ga", "Ga", "Ga", "Ga", "Ga", "Ga", "Ti", "Ti", "Ga", "Ga", "Ga", "Ga", "Ga", "Ga", "Ti", "Ti", "Ga", "Ga", "Ga", "Ga", "Ga", "Ga"], "cartesian_positions_angstrom": [[-1.311, 2.166, -15.338], [-3.601, 5.12, -15.138], [0.902, 3.993, -14.832], [-1.374, 7.096, -14.404], [2.983, 5.844, -14.312], [0.934, 8.442, -13.912], [0.819, 1.652, -13.602], [-1.374, 4.435, -13.627], [-1.532, 9.718, -13.038], [0.809, 5.755, -12.462], [-3.557, 5.427, -12.426], [3.106, 7.638, -12.312], [-1.573, 3.358, -11.875], [1.608, 4.126, -11.789], [-0.125, 10.108, -11.774], [0.049, 6.204, -10.809], [3.022, 6.477, -10.797], [-3.066, 6.033, -10.7], [1.518, 3.344, -10.109], [-0.039, 9.441, -10.066], [-1.553, 8.396, -10.03], [-1.528, 3.31, -10.022], [0.031, 2.316, -9.925], [1.476, 8.475, -9.821], [-1.529, 6.514, -9.619], [0.016, 0.411, -9.513], [1.523, 6.583, -9.477], [1.543, 4.701, -8.857], [-1.481, 4.692, -8.843], [-0.062, 10.806, -8.824], [-0.008, 6.744, -8.169], [-3.035, 6.723, -8.155], [3.041, 6.76, -8.14], [3.037, 4.848, -7.401], [0.003, 4.861, -7.4], [-3.045, 4.867, -7.382], [-1.523, 9.046, -7.201], [0.005, 2.936, -7.18], [1.519, 9.076, -7.148], [-3.038, 8.062, -6.815], [-0.002, 8.071, -6.814], [3.041, 8.086, -6.794], [-1.516, 5.216, -6.276], [-0.007, 11.348, -6.27], [1.52, 5.212, -6.28], [3.039, 7.607, -5.048], [-0.001, 7.61, -5.058], [-3.039, 7.61, -5.056], [-1.519, 4.751, -4.484], [0.0, 10.878, -4.484], [1.519, 4.751, -4.484], [-1.519, 9.885, -4.196], [0.0, 3.757, -4.196], [1.519, 9.885, -4.196], [-1.519, 7.976, -3.866], [0.0, 1.848, -3.866], [1.519, 7.976, -3.866], [-1.519, 6.085, -3.178], [0.0, 12.213, -3.178], [1.519, 6.085, -3.178], [3.038, 8.141, -2.462], [0.0, 8.141, -2.462], [-3.038, 8.141, -2.462], [3.038, 6.251, -1.775], [0.0, 6.251, -1.775], [-3.038, 6.251, -1.775], [3.038, 4.341, -1.445], [0.0, 4.341, -1.445], [-3.038, 4.341, -1.445], [-1.519, 3.348, -1.156], [0.0, 9.476, -1.156], [1.519, 3.348, -1.156], [-1.519, 6.604, -0.616], [0.0, 0.476, -0.616], [1.519, 6.604, -0.616], [-1.519, 2.88, 0.616], [0.0, 9.008, 0.616], [1.519, 2.88, 0.616], [-1.519, 6.136, 1.156], [0.0, 0.008, 1.156], [1.519, 6.136, 1.156], [3.038, 5.143, 1.445], [0.0, 5.143, 1.445], [-3.038, 5.143, 1.445], [-1.519, 9.361, 1.775], [0.0, 3.233, 1.775], [1.519, 9.361, 1.775], [-1.519, 7.471, 2.462], [0.0, 1.343, 2.462], [1.519, 7.471, 2.462], [-1.519, 3.399, 3.178], [0.0, 9.527, 3.178], [1.519, 3.399, 3.178], [3.038, 7.636, 3.866], [0.0, 7.636, 3.866], [-3.038, 7.636, 3.866], [3.038, 5.727, 4.196], [0.0, 5.727, 4.196], [-3.038, 5.727, 4.196], [-1.519, 4.734, 4.484], [0.0, 10.861, 4.484], [1.519, 4.734, 4.484], [-1.515, 8.011, 5.046], [-0.0, 1.858, 5.054], [1.515, 8.012, 5.042], [-1.525, 4.259, 6.257], [-0.004, 10.419, 6.294], [1.533, 4.263, 6.267], [-1.514, 7.557, 6.801], [1.514, 7.568, 6.799], [-0.004, 1.373, 6.812], [-3.02, 6.545, 7.152], [3.012, 6.553, 7.165], [0.004, 6.569, 7.19], [0.002, 4.62, 7.361], [-3.032, 4.634, 7.413], [3.038, 4.638, 7.435], [-0.006, 2.732, 8.113], [1.52, 8.887, 8.147], [-1.521, 8.853, 8.178], [-1.462, 4.804, 8.776], [1.49, 4.771, 8.808], [-0.052, 10.958, 8.921], [1.48, 2.864, 9.478], [-1.499, 2.91, 9.504], [0.012, 9.141, 9.593], [-3.076, 7.112, 9.89], [3.079, 7.147, 9.94], [-1.495, 6.238, 9.911], [1.552, 6.193, 9.953], [0.046, 7.258, 10.013], [-0.001, 12.187, 10.402], [1.586, 9.546, 10.67], [0.012, 3.086, 10.765], [-1.601, 9.376, 10.811], [-1.339, 5.62, 11.641], [1.464, 5.463, 11.664], [-2.566, 4.316, 12.261], [-0.02, 2.134, 12.377], [2.254, 3.868, 12.418], [0.083, 6.246, 12.767], [-0.155, 11.58, 13.105], [2.095, 8.123, 13.4], [-2.223, 7.316, 13.922], [0.029, 4.116, 14.184], [-0.18, 9.021, 14.23], [2.224, 5.83, 14.586], [-2.525, 4.647, 14.917], [-0.14, 1.511, 14.936], [-0.169, 6.497, 15.604], [2.145, 3.351, 15.612], [2.067, 8.275, 16.113], [-0.185, 11.339, 16.196], [-0.289, 3.954, 16.756], [-2.556, 6.968, 16.698], [-0.293, 8.808, 17.252], [1.986, 5.736, 17.308], [-2.593, 4.478, 17.826], [-0.336, 1.454, 17.8], [-0.323, 6.349, 18.474], [1.947, 3.264, 18.43], [1.882, 8.165, 18.994], [-0.377, 11.176, 18.991], [-2.72, 6.89, 19.505], [-0.42, 3.822, 19.542], [-0.415, 8.707, 20.109], [1.851, 5.654, 20.154], [-2.671, 4.384, 20.767], [-0.533, 1.324, 20.604], [-0.455, 6.175, 21.259], [1.677, 3.166, 21.191]]}, "structure_relaxed_in_r2scan": {"lattice_angstrom": [[4.557, 6.128, 0.0], [-4.557, 6.128, 0.0], [0.812, -3.232, 37.064]], "species": ["Ti", "Ti", "Ga", "Ga", "Ga", "Ga", "Ga", "Ga", "Ti", "Ti", "Ga", "Ti", "O", "O", "O", "O", "O", "O", "Ga", "Ga", "O", "Ga", "O", "O", "Ga", "Ga", "Ga", "O", "O", "O", "O", "O", "O", "Ga", "Ga", "Ga", "O", "O", "O", "Ga", "Ga", "Ga", "O", "O", "O", "O", "O", "O", "Ga", "Ga", "Ga", "O", "O", "O", "Ga", "Ga", "Ga", "O", "O", "O", "O", "O", "O", "Ga", "Ga", "Ga", "O", "O", "O", "Ga", "Ga", "Ga", "O", "O", "O", "O", "O", "O", "Ga", "Ga", "Ga", "O", "O", "O", "Ga", "Ga", "Ga", "O", "O", "O", "O", "O", "O", "Ga", "Ga", "Ga", "O", "O", "O", "Ga", "Ga", "Ga", "O", "O", "O", "O", "O", "O", "Ga", "Ga", "Ga", "O", "O", "O", "Ga", "Ga", "Ga", "O", "O", "O", "O", "O", "O", "Ga", "Ga", "Ga", "O", "O", "Ga", "Ga", "O", "Ga", "O", "O", "O", "O", "O", "Ga", "Ga", "Ti", "Ti", "Ga", "Ga", "Ga", "Ga", "Ga", "Ga", "Ti", "Ti", "Ga", "Ga", "Ga", "Ga", "Ga", "Ga", "Ti", "Ti", "Ga", "Ga", "Ga", "Ga", "Ga", "Ga", "Ti", "Ti", "Ga", "Ga", "Ga", "Ga", "Ga", "Ga"], "cartesian_positions_angstrom": [[-1.31, 2.11, -15.306], [-3.611, 5.091, -15.099], [0.92, 3.938, -14.824], [-1.359, 7.007, -14.426], [3.008, 5.805, -14.248], [0.892, 8.457, -13.948], [0.799, 1.584, -13.615], [-1.357, 4.371, -13.591], [-1.59, 9.67, -12.97], [0.782, 5.766, -12.569], [-3.556, 5.413, -12.422], [3.084, 7.66, -12.307], [-1.595, 3.354, -11.827], [1.566, 4.128, -11.78], [-0.143, 10.134, -11.734], [0.074, 6.227, -10.79], [3.05, 6.497, -10.741], [-3.06, 6.04, -10.683], [1.516, 3.365, -10.111], [-0.032, 9.453, -10.055], [-1.554, 8.416, -9.989], [-1.524, 3.309, -9.992], [0.042, 2.346, -9.832], [1.477, 8.493, -9.745], [-1.496, 6.515, -9.686], [0.025, 0.427, -9.525], [1.523, 6.583, -9.515], [1.548, 4.707, -8.826], [-1.484, 4.705, -8.816], [-0.047, 10.815, -8.788], [0.002, 6.75, -8.137], [-3.044, 6.735, -8.128], [3.039, 6.761, -8.098], [3.039, 4.874, -7.405], [0.004, 4.888, -7.409], [-3.044, 4.892, -7.396], [-1.52, 9.07, -7.137], [0.002, 2.965, -7.099], [1.522, 9.104, -7.071], [-3.04, 8.074, -6.823], [0.003, 8.082, -6.82], [3.04, 8.095, -6.793], [-1.516, 5.232, -6.254], [-0.005, 11.359, -6.246], [1.52, 5.223, -6.255], [3.039, 7.625, -5.023], [0.0, 7.63, -5.037], [-3.038, 7.634, -5.037], [-1.519, 4.751, -4.484], [0.0, 10.878, -4.484], [1.519, 4.751, -4.484], [-1.519, 9.885, -4.196], [0.0, 3.757, -4.196], [1.519, 9.885, -4.196], [-1.519, 7.976, -3.866], [0.0, 1.848, -3.866], [1.519, 7.976, -3.866], [-1.519, 6.085, -3.178], [0.0, 12.213, -3.178], [1.519, 6.085, -3.178], [3.038, 8.141, -2.462], [0.0, 8.141, -2.462], [-3.038, 8.141, -2.462], [3.038, 6.251, -1.775], [0.0, 6.251, -1.775], [-3.038, 6.251, -1.775], [3.038, 4.341, -1.445], [0.0, 4.341, -1.445], [-3.038, 4.341, -1.445], [-1.519, 3.348, -1.156], [0.0, 9.476, -1.156], [1.519, 3.348, -1.156], [-1.519, 6.604, -0.616], [0.0, 0.476, -0.616], [1.519, 6.604, -0.616], [-1.519, 2.88, 0.616], [0.0, 9.008, 0.616], [1.519, 2.88, 0.616], [-1.519, 6.136, 1.156], [0.0, 0.008, 1.156], [1.519, 6.136, 1.156], [3.038, 5.143, 1.445], [0.0, 5.143, 1.445], [-3.038, 5.143, 1.445], [-1.519, 9.361, 1.775], [0.0, 3.233, 1.775], [1.519, 9.361, 1.775], [-1.519, 7.471, 2.462], [0.0, 1.343, 2.462], [1.519, 7.471, 2.462], [-1.519, 3.399, 3.178], [0.0, 9.527, 3.178], [1.519, 3.399, 3.178], [3.038, 7.636, 3.866], [0.0, 7.636, 3.866], [-3.038, 7.636, 3.866], [3.038, 5.727, 4.196], [0.0, 5.727, 4.196], [-3.038, 5.727, 4.196], [-1.519, 4.734, 4.484], [0.0, 10.861, 4.484], [1.519, 4.734, 4.484], [-1.515, 7.994, 5.022], [0.0, 1.847, 5.029], [1.516, 7.992, 5.02], [-1.523, 4.254, 6.239], [0.002, 10.402, 6.269], [1.534, 4.258, 6.246], [-1.515, 7.549, 6.801], [1.521, 7.56, 6.802], [-0.0, 1.372, 6.813], [-3.022, 6.526, 7.077], [3.022, 6.532, 7.093], [0.006, 6.556, 7.121], [0.004, 4.609, 7.369], [-3.036, 4.621, 7.434], [3.048, 4.622, 7.44], [0.004, 2.734, 8.085], [1.54, 8.88, 8.12], [-1.522, 8.858, 8.137], [-1.46, 4.806, 8.757], [1.495, 4.777, 8.782], [-0.027, 10.944, 8.876], [1.496, 2.867, 9.489], [-1.498, 2.897, 9.506], [-0.0, 9.144, 9.639], [-3.061, 7.105, 9.802], [3.089, 7.125, 9.853], [-1.488, 6.23, 9.93], [1.562, 6.186, 9.96], [0.054, 7.246, 9.949], [0.017, 12.196, 10.404], [1.594, 9.521, 10.66], [0.004, 3.06, 10.728], [-1.603, 9.379, 10.77], [-1.355, 5.622, 11.642], [1.48, 5.452, 11.65], [-2.61, 4.331, 12.26], [0.037, 2.106, 12.373], [2.254, 3.866, 12.446], [0.132, 6.219, 12.76], [-0.188, 11.594, 13.082], [2.091, 8.145, 13.463], [-2.225, 7.261, 13.94], [-0.02, 4.072, 14.149], [-0.217, 9.01, 14.26], [2.161, 5.805, 14.614], [-2.535, 4.574, 14.904], [-0.173, 1.498, 14.925], [-0.16, 6.473, 15.641], [2.105, 3.33, 15.644], [2.058, 8.255, 16.165], [-0.232, 11.288, 16.148], [-0.303, 3.948, 16.762], [-2.59, 6.925, 16.688], [-0.311, 8.78, 17.269], [1.988, 5.741, 17.346], [-2.615, 4.453, 17.866], [-0.335, 1.43, 17.832], [-0.35, 6.329, 18.459], [1.933, 3.253, 18.426], [1.876, 8.152, 19.003], [-0.402, 11.191, 18.986], [-2.718, 6.884, 19.499], [-0.409, 3.845, 19.552], [-0.424, 8.72, 20.133], [1.855, 5.675, 20.2], [-2.679, 4.395, 20.757], [-0.504, 1.369, 20.669], [-0.482, 6.227, 21.255], [1.699, 3.161, 21.195]]}}], "notes_on_the_results": {"notes": ["at electron barriers under 0.31 eV the Fermi level is inside r²SCAN's own conduction band, whose electrons may hold the barrier up", "in 1 of its 3 cells the two crystals have mixed, so the interface isn't abrupt: the barrier there is that of the mixed layer found, and not of the contact's own crystal and face, and the interface energy includes the heat of that reaction, as far as this thin cell and short search let it go", "the search could add or remove atoms at the chemical potentials given, as if from a reservoir, and the interface energy includes what that gained; had the two crystals been their only source, with pure elements left over, the same cells would give 1.19 J/m², or less if those elements reacted in turn", "the valence edge is the highest level on the k-mesh, without spin–orbit coupling, so the gap and the hole barrier may be a little over this method's converged values"]}, "run_times": ["structure search with the learned potential PET-MAD, 4 runs (166 to 239 atoms): 758 to 1,444 s each on 16 vCPUs (AMD EPYC).", "r²SCAN relaxation, 3 runs (171 to 239 atoms): 457 to 668 s each on 16 vCPUs (Intel Xeon).", "r²SCAN single point (239 atoms): 843 s on 60 vCPUs (Intel Xeon).", "r²SCAN single point (226 atoms): 267 s on 60 vCPUs (Intel Xeon).", "r²SCAN single point (171 atoms): 179 s on 16 vCPUs (Intel Xeon)."]}